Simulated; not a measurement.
{"formula": "Li2CdGeS4", "space_group": "Pmn2_1", "property": "relaxed structure and ground state", "method": {"name": "r²SCAN", "program": "dft", "in_general": "The crystal is relaxed with density functional theory in a plane-wave PAW code, using r²SCAN, a meta-GGA functional, with spin. DFT starts from a learned potential's guess (PET-MAD or PET-OMat) where that lies near the starting structure, and from the starting structure too where the guess goes far. A few collinear magnetic orders are tried wherever a moment survives, and the relaxation keeps the starting symmetry unless such an order lowers it. All this is at 0 K, for perfectly ordered crystals, without zero-point energy, spin–orbit coupling, a Hubbard U or long-range dispersion forces."}, "values": {"volume_Å3_per_atom": 21.33, "density_g_per_cm3": 3.18, "formation_energy_eV_per_atom": -1.003, "cohesive_energy_eV_per_atom": 3.49, "band_gap_eV": 2.83, "least_direct_gap_eV": 2.83, "magnetic_order": "none"}, "structure": {"cell": {"a": 7.775, "b": 6.856, "c": 6.403}, "sites": [["Li", "4b", 0.2462, 0.1703, 0], ["Cd", "2a", 0, 0.3513, 0.4987], ["Ge", "2a", 0, 0.6738, 1.001], ["S", "2a", 0, 0.365, 0.8981], ["S", "2a", 0, 0.6926, 0.3473], ["S", "4b", 0.2289, 0.8319, 0.8797]], "relaxed_in": "r²SCAN", "starting_structure": "a measured one from the Crystallography Open Database", "before_relaxation": {"space_group": "Pmn2_1", "cell": {"a": 7.737, "b": 6.85, "c": 6.369}, "sites": [["Li", "4b", 0.2454, 0.1689, 0], ["Cd", "2a", 0, 0.3525, 0.4947], ["Ge", "2a", 0, 0.6739, 0.9981], ["S", "2a", 0, 0.3659, 0.8947], ["S", "2a", 0, 0.6928, 0.3441], ["S", "4b", 0.2293, 0.8313, 0.8768]]}}, "measured": ["Measured at an unlisted temperature: a = 7.737 Å, b = 6.850 Å and c = 6.369 Å (Lekse et al., Inorganic Chemistry, 2009; COD 4302973). The relaxed volume is 1.1% larger. In the measured cell, the relaxed fractional coordinates put every atom within 0.02 Å of its measured place."], "notes_on_the_results": {"notes": ["Relaxed Li₂CdGeS₄: space group Pmn2_1, 16 atoms in the primitive cell, 21.33 Å³ per atom, 3.18 g/cm³", "Neighbours: Li has 4 S at 2.39 to 2.45 Å [LiS₄ tetrahedron, angles 107 to 113°]. Cd has 4 S (1 at 2.53, 1 at 2.56 and 2 at 2.57 Å) [CdS₄ tetrahedron]. Ge has 4 S at 2.22 Å [GeS₄ tetrahedron]. S1 has 1 Ge at 2.22 Å, 2 Li at 2.42 Å and 1 Cd at 2.56 Å. S2 has 1 Ge at 2.22 Å, 2 Li at 2.39 Å and 1 Cd at 2.53 Å. S3 has 1 Ge at 2.22 Å, 2 Li at 2.44 and 2.45 Å and 1 Cd at 2.57 Å. The shortest Li–Cd distance is 3.83 Å, Li–Li 3.83 Å, Cd–Ge 3.88 Å and Li–Ge 3.90 Å.", "Formation energy: −1.003 eV per atom, from bcc Li (space group Im-3m), hcp Cd (space group P6_3/mmc), Ge (space group Fd-3m) and orthorhombic S₈ (space group Fddd).", "Magnetism: no moments survive from a start with parallel spins.", "Band gap (r²SCAN): 2.83 eV, direct, at Γ."]}, "run_times": {"this_calculation": ["r²SCAN single point, 2 runs (16 atoms): 44 s (36 k-points, spin-polarised) and 45 s (120 k-points) on 4 vCPUs (Intel Xeon).", "r²SCAN relaxation (16 atoms, 36 k-points, 4 steps): 32 s on 4 vCPUs (Intel Xeon).", "r²SCAN single point with band energies (16 atoms, 36 k-points, bands at 55 k-points): 8 s on 16 vCPUs (AMD EPYC).", "r²SCAN single point with band energies (16 atoms, 36 k-points, bands at 4 k-points): 19 s on 4 vCPUs (Intel Xeon).", "Together these used 11 vCPU-minutes."]}}